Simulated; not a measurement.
{"property": "core-level binding energies and their shifts (XPS)", "surface": "dried amorphous SiO₂, with strained, exposed Si and 1.4 free OH per nm²", "species": "triazole (1,2,4-triazole), adsorbed whole. 1 of its N is bonded to 1 Si of the surface.", "structure_from": "r²SCAN+rVV10 in our DFT code relaxed it, after a search with a learned potential. It's the lowest structure found in which the adsorbate stays whole, and its reactions, which may lead lower, weren't searched for.", "series": ["Core levels after adsorption of aromatic rings on dried amorphous SiO₂, with strained, exposed Si and 1.4 free OH per nm², changing the ring", "Core levels after adsorption of triazole on amorphous SiO₂, changing how the surface is ended"], "slab": "The slab was cut from a glass that the learned potential PET-MAD-S 1.6 quenched from the melt, and that r²SCAN+rVV10 relaxed to zero stress. Its lower part is held, and the cut bonds there are capped with H or OH. That potential chose which silanols to condense, and annealed the top, and r²SCAN+rVV10 then chose among several forms. Here its cell has 58 O, 29 Si, 11 H, 2 C and 3 N in all, on 1.45 nm², which makes 0.69 of the added species per nm². This is one patch of 1.5 nm² of one glass, whose sites differ from each other and from other patches'. It has strained small rings, and hollows about 5 Å deep. Its two silanols are a vicinal pair, with no hydrogen bond. One top Si is strongly flattened, and may be unusually reactive. The clean face is metastable, as a rearranged form of a slab of 95 atoms lies about 2.4 eV lower in r²SCAN+rVV10.", "definition": "A binding energy is the energy that takes one electron out of that atom's core shell, with the other electrons relaxed and the nuclei held, as in the main line of an X-ray photoelectron spectrum (XPS). It counts from the clean face's vacuum level, with the substrate's own lines held where they are on the clean face, as spectra are aligned in practice. A measured spectrum counts from the sample's Fermi level, and so lies several eV lower, so it's the distances between the lines here, the substrate's included, that compare with one. A shift is this line less the other, so that a positive one is a higher binding energy. Its initial-state part is the change in the depth of the shell's Kohn–Sham level without a hole, and its final-state part is the rest, which is negative where the hole is better screened. Satellites, multiplets and vibrations are left out.", "method": "Plane-wave PAW DFT in VASP 6.6.1, in r²SCAN, HSE06 and PBEsol, all on that one structure, with a cutoff of 450 eV, real-space projectors, Gaussian smearing of 0.05 eV, the Γ point, and the Coulomb kernel cut off across the vacuum. The PAW files are O, Si_GW, H, C and N_GW. Each energy is the difference of two self-consistent total energies, with and without the hole (ΔSCF). The hole is spherical and has no spin, and the rest of the core is frozen. The runs have no spin. The electron leaves the slab. Our own classical correction turns the thin slab, with a hole in every cell, into a thick solid with one hole. It treats the hole as a charge in a layered dielectric (after Komsa and Pasquarello, Phys. Rev. Lett. 110, 095505, 2013), whose permittivity is the slab's own answer to a field in r²SCAN. With a hole the bands' fillings are held, with few or no empty bands, so VASP's warnings of too few bands and of their order are expected. The energy is minimised until a step gains under 3 meV, or for at most 16 steps (twice, if those still gain over 30), in PBEsol from the ground state's orbitals, and then in each other functional from the last one's. That aims at the state which grows out of the ground state, though where the hole pulls an empty level down, electrons can drift into it. Charges are Bader's, from critic2, and count the hole's own. They're only a rough guide to a shift, since a hole makes its atom's basin swell, and the border between two atoms of one element moves easily. So a species' gain of Bader electrons overstates what the hole draws from the slab, most of all where its atom is bonded to the surface. A bond here is a distance within about 0.4 Å of the sum of two covalent radii.", "scale": "The calculation gives only differences, so each functional is made to match one measured line of each element, which no shift depends on: N 1s at 405.52 eV in NH3 gas (as given by Jana and Herbert, 2023); C 1s at 290.84 eV in CH4 gas (as given by Wang and Chong, 2025); Si 2p3/2 at 107.1 eV in SiH4 gas (our estimate from the 107.3 eV that Ozaki et al., 2016 give for Si 2p, which we take for the doublet's centre); O 1s at 539.9 eV in H2O gas (as given by Ozaki et al., 2016).", "known_errors": "Our lab check was on OH, water and small molecules on oxides, half of them on TiO₂. r²SCAN missed 14 measured shifts between two lines of one element in one sample by 0.30 eV on average, or 11% of their mean size (HSE06 by 0.31 eV and PBEsol by 0.29 eV), and by 1.1 at most, and had the right sign in 14 of the 14 of 0.2 eV or more. It missed 4 distances between lines of unlike elements by 0.34 eV on average, or 0.16% (HSE06 by 0.26 eV and PBEsol by 0.53 eV), and by 0.5 at most. That met our own marks. It had no case like this one, with such a species on this sort of substrate, so these values' errors may be larger. On the molecules by which we chose the PAW files, r²SCAN's shifts differed on average from those of all-electron PySCF, whose whole core relaxes, by 0.04 eV for N (1%; 8 molecules; 0.02 eV in the final-state part alone), 0.05 eV for C (1%; 10 molecules; 0.03 eV in the final-state part alone), 0.18 eV for Si (7%; 6 molecules; 0.11 eV in the final-state part alone) and 0.03 eV for O (2%; 8 molecules; 0.05 eV in the final-state part alone). In tests on a few insulators and semiconductors, a line moved by 0.03 eV on average and 0.16 at most with the holes twice as far apart, at the same coverage (21 holes, in PBEsol); by 0.03 eV on average and 0.10 at most with a thicker slab (9 holes, in PBEsol); by 0.01 eV on average and 0.08 at most with a finer k-mesh (15 holes, in PBEsol); by 0.03 eV on average and 0.13 at most with a cutoff of 600 eV and exact projectors (9 holes, in r²SCAN). Between our thin slabs of one compound, the distance of the substrate's own lines from each other varies by up to about 0.4 eV (0.7 in SrTiO₃). No shift of a surface species from a free molecule was checked against measurements, and such a one also has the error of the face's vacuum level. The lines are for this coverage, and include the field of the species in the other cells. In three PBEsol tests outside metals, a quarter of the coverage moved a line by 0.14 to 0.37 eV, or 14 to 27% of the species' change to the vacuum level. A line also depends on its structure: bonds 0.02 Å shorter moved one molecule's Hf 4f by 0.22 eV.", "substrate": {"about": "Its own lines are of a hole on one atom near the clean slab's middle, which is only 5 Å under its outermost atoms, moved by their initial-state shifts to the mean of that element's atoms there.", "binding_energy_eV": {"Si 2p3/2": {"r²SCAN": 108.81, "HSE06": 108.85, "PBEsol": 108.57}, "O 1s": {"r²SCAN": 538.17, "HSE06": 538.16, "PBEsol": 538.18}}, "standard_deviation_of_those_atoms'_levels_in_r²SCAN_eV": {"Si": 0.18, "O": 0.16}, "electronic_permittivity_in_the_slab's_middle_in_r²SCAN": 2.3, "change_of_the_vacuum_level_from_the_clean_face's_in_r²SCAN_eV": -1.21}, "lines": [{"line": "N 1s", "atom": "N1", "which_is": "N in triazole, bonded to 2 C, and to Si of the surface", "atoms_like_it_with_itself": 1, "bond_lengths_ang": {"C": [1.33, 1.37], "surface Si": [1.88]}, "height_over_the_clean_face's_outermost_heavy_atom_ang": 0.2, "binding_energy_eV": {"r²SCAN": 407.36, "HSE06": 407.43, "PBEsol": 407.4}, "shifts": [{"from": "free triazole's N bonded to 2 C", "eV": {"r²SCAN": 2.35, "HSE06": 2.39, "PBEsol": 2.29}, "initial-state_part_in_r²SCAN_eV": 3.35, "final-state_part_in_r²SCAN_eV": -1.0}], "in_r²SCAN": {"bader_charge_without_and_with_the_hole_e": [-1.48, -1.27], "species'_gain_of_bader_electrons_with_the_hole": 0.13, "correction_for_the_hole's_images_already_included_eV": 2.39}}, {"line": "C 1s", "atom": "C2", "which_is": "C in triazole, bonded to H and 2 N", "atoms_like_it_with_itself": 1, "bond_lengths_ang": {"H": [1.08], "N": [1.31, 1.37]}, "height_over_the_clean_face's_outermost_heavy_atom_ang": 0.8, "binding_energy_eV": {"r²SCAN": 293.75, "HSE06": 293.89, "PBEsol": 293.7}, "shifts": [{"from": "free triazole's C bonded to H and 2 N (the one at 292.12 eV in r²SCAN, 1.32 and 1.36 Å from its heavy neighbours)", "eV": {"r²SCAN": 1.64, "HSE06": 1.69, "PBEsol": 1.54}, "initial-state_part_in_r²SCAN_eV": 2.47, "final-state_part_in_r²SCAN_eV": -0.83}], "in_r²SCAN": {"bader_charge_without_and_with_the_hole_e": [1.08, -0.17], "species'_gain_of_bader_electrons_with_the_hole": 0.12, "correction_for_the_hole's_images_already_included_eV": 2.42}}, {"line": "C 1s", "atom": "C3", "which_is": "C in triazole, bonded to H and 2 N", "atoms_like_it_with_itself": 1, "bond_lengths_ang": {"H": [1.08], "N": [1.33, 1.33]}, "height_over_the_clean_face's_outermost_heavy_atom_ang": 0.9, "doubt": "Its energy was slow to settle, probably as electrons drifted into a level that the hole pulls down. So every functional's value may include some or all of that transfer, and a measured line may be split, or lie higher. ", "binding_energy_eV": {"r²SCAN": 294.3, "HSE06": 294.5, "PBEsol": 294.21}, "shifts": [{"from": "free triazole's C bonded to H and 2 N (the one at 292.76 eV in r²SCAN, 1.32 and 1.34 Å from its heavy neighbours)", "eV": {"r²SCAN": 1.53, "HSE06": 1.63, "PBEsol": 1.44}, "initial-state_part_in_r²SCAN_eV": 2.49, "final-state_part_in_r²SCAN_eV": -0.96}], "in_r²SCAN": {"bader_charge_without_and_with_the_hole_e": [1.12, -0.12], "species'_gain_of_bader_electrons_with_the_hole": 0.16, "correction_for_the_hole's_images_already_included_eV": 2.41}}, {"line": "N 1s", "atom": "N4", "which_is": "N in triazole, bonded to C and N", "atoms_like_it_with_itself": 1, "bond_lengths_ang": {"C": [1.31], "N": [1.36]}, "height_over_the_clean_face's_outermost_heavy_atom_ang": 1.9, "doubt": "Its energy was slow to settle, probably as electrons drifted into a level that the hole pulls down. So every functional's value may include some or all of that transfer, and a measured line may be split, or lie higher. ", "binding_energy_eV": {"r²SCAN": 407.27, "HSE06": 407.37, "PBEsol": 407.29}, "shifts": [{"from": "free triazole's N bonded to C and N", "eV": {"r²SCAN": 1.47, "HSE06": 1.49, "PBEsol": 1.38}, "initial-state_part_in_r²SCAN_eV": 2.24, "final-state_part_in_r²SCAN_eV": -0.77}], "in_r²SCAN": {"bader_charge_without_and_with_the_hole_e": [-0.69, -0.69], "species'_gain_of_bader_electrons_with_the_hole": 0.14, "correction_for_the_hole's_images_already_included_eV": 2.44}}, {"line": "N 1s", "atom": "N5", "which_is": "N in triazole, bonded to H, C and N", "atoms_like_it_with_itself": 1, "bond_lengths_ang": {"H": [1.01], "C": [1.33], "N": [1.36]}, "height_over_the_clean_face's_outermost_heavy_atom_ang": 1.9, "doubt": "Its energy was slow to settle, probably as electrons drifted into a level that the hole pulls down. So every functional's value may include some or all of that transfer, and a measured line may be split, or lie higher. ", "binding_energy_eV": {"r²SCAN": 409.13, "HSE06": 409.21, "PBEsol": 409.1}, "shifts": [{"from": "free triazole's N bonded to H, C and N", "eV": {"r²SCAN": 1.49, "HSE06": 1.53, "PBEsol": 1.39}, "initial-state_part_in_r²SCAN_eV": 2.3, "final-state_part_in_r²SCAN_eV": -0.81}], "in_r²SCAN": {"bader_charge_without_and_with_the_hole_e": [-0.89, -0.95], "species'_gain_of_bader_electrons_with_the_hole": 0.14, "correction_for_the_hole's_images_already_included_eV": 2.45}}, {"line": "Si 2p3/2", "atom": "Si6", "which_is": "surface Si bonded to 4 O, and to N of the species", "atoms_like_it_with_itself": 1, "bond_lengths_ang": {"O": [1.69, 1.73, 1.74, 1.74], "species N": [1.88]}, "height_over_the_clean_face's_outermost_heavy_atom_ang": -1.5, "binding_energy_eV": {"r²SCAN": 109.28, "HSE06": 109.36, "PBEsol": 109.02}, "shifts": [{"from": "the substrate's own line", "eV": {"r²SCAN": 0.47, "HSE06": 0.51, "PBEsol": 0.45}, "initial-state_part_in_r²SCAN_eV": 0.73, "final-state_part_in_r²SCAN_eV": -0.26}], "in_r²SCAN": {"bader_charge_without_and_with_the_hole_e": [3.21, 3.32], "correction_for_the_hole's_images_already_included_eV": 2.19}}], "agreement_of_the_functionals": {"shifts_whose_sign_they_agree_on": 6, "shifts_whose_sign_they_disagree_on": 0, "their_mean_span": "0.12 eV, or 8% of the shifts' mean size"}, "clean_face's_top_atoms'_binding_energies_in_r²SCAN_eV": ["Si bonded to 4 O, 1.1 Å deep: 109.34"], "structure": {"about": "In Å, with z along the outward normal. The atoms with lines are numbered, and the rest of the species and the slab's nearest atoms follow.", "cell_ang": [[12.048, 0.0, 0.0], [-0.184, 12.041, 0.0], [0.0, 0.0, 23.0]], "atoms": ["N1 0.00 0.00 0.00", "C2 0.58 -1.05 0.66", "C3 0.33 1.08 0.70", "N4 1.23 -0.67 1.73", "N5 1.06 0.67 1.73", "Si6 -0.88 0.04 -1.66", "H 0.51 -2.07 0.31", "H 0.06 2.10 0.46", "H 1.49 1.23 2.45", "O 0.12 1.01 -2.62", "O -1.61 1.52 -1.14", "O 0.06 -1.36 -2.12", "O -2.39 -0.79 -1.51", "O -2.23 0.53 -4.05", "Si -2.96 2.31 -1.46", "Si 0.18 1.76 -4.02", "Si -4.00 -0.42 -1.72", "Si 1.23 -1.81 -3.15", "O 1.88 -7.30 -0.15", "O 1.98 -4.70 -0.68", "O -2.04 -2.10 -3.96", "O 2.19 -3.01 -2.57", "O -2.67 3.81 -0.82", "O -4.14 1.15 -1.17", "Si -3.00 -0.87 -4.35"]}, "run_times": ["the ground state of a slab in VASP, in PBEsol and then r²SCAN and then HSE06, with its answer to a field (103 atoms): 1,015 s on 16 vCPUs (AMD EPYC).", "a core hole of a slab in VASP, in PBEsol and then r²SCAN and then HSE06, 6 runs (103 atoms): 502 to 707 s each on 16 vCPUs (AMD EPYC)."]}